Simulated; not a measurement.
{"formula": "Li2B4O7", "space_group": "I4_1cd", "property": "the electronic and static permittivities, Born charges and optical vibrations at Γ", "method": {"name": "the dielectric response, starting from the crystal as relaxed in revPBE", "program": "our DFT code", "run_in": "revPBE", "as_run": ["Our DFT code calculated the response to a field and the vibrations at Γ by perturbation theory in revPBE, for the relaxed crystal."], "by_quantity": ["birefringence: revPBE, of the electrons alone, at long wavelengths; in size", "refractive index: revPBE, of the electrons alone, at long wavelengths"], "in_general": "Perturbation theory gives the electronic permittivity and, except in most magnets, the Born charges. Where it can't take the ground state's functional, another stands in. Harmonic vibrations give the ions' part. Against measurements, r²SCAN's electronic permittivity was typically 5% off (HSE06's 2%), at worst 31% high or 66% low, and the top frequency 3%. Across 120 crystals, r²SCAN's static permittivity was typically 4% off below 20, and 21% above. Our DFT code gives the electrons' response and force constants. A repeat uses VASP. Our own scripts take slopes where runs give only forces or Berry phases, impose symmetry and sum rules, find the modes, and apply Gonze and Lee's formulas."}, "notes": ["Our DFT code calculated the response to a field and the vibrations at Γ by perturbation theory in revPBE, for the relaxed crystal."], "structure": {"cell": {"a": 9.649, "c": 11.207}, "sites": [["Li", "16b", 0.1753, 0.1883, 0], ["B", "16b", 0.0425, 0.1143, 0.7568], ["B", "16b", 0.0727, 0.3305, 0.6227], ["O", "8a", 0, 0, 0.1833], ["O", "16b", 0.0682, 0.3483, 0.1012], ["O", "16b", 0.0806, 0.1712, 0.3247], ["O", "16b", 0.1191, 0.2238, 0.6931]], "relaxed_in": "revPBE", "starting_structure": "a measured one from the Crystallography Open Database"}, "values": {"electronic_permittivity": 2.46, "static_permittivity": 5.7, "refractive_index": 1.569, "birefringence": 0.055, "lowest_optical_vibration_at_Γ_in_cm⁻¹": 88, "highest_vibration_at_Γ_without_the_longitudinal_shift_in_cm⁻¹": 1433, "highest_vibration_at_Γ_with_the_longitudinal_shift_in_cm⁻¹": 1433}, "notes_on_the_results": {"notes": ["Electronic permittivity ε∞, with the ions held: 2.52 in the plane of a and b and 2.35 along c, with a mean of 2.46. Well below the gap and above the vibrations, the mean gives a refractive index of 1.569, and the birefringence is 0.055, with the lower index for a field along c.", "Born charges in e, as means over directions, with their range over an element's sites: Li +1.11, B +1.98 to +2.35, O −1.61 to −1.52.", "Static permittivity, with the ions free and the cell held: 5.70 in the plane of a and b and 5.63 along c, with a mean of 5.67. Of the 3.21 that the ions add to the mean, 0.50 comes from the vibration at 389 cm⁻¹ (kinetic energy 68% Li and 27% O) and 0.41 from that at 243 cm⁻¹ (55% Li and 37% O). The lowest vibration that adds 0.1 or more is at 138 cm⁻¹ (75% O and 18% B), and adds 0.11. The polar vibrations' mean frequency, weighted by what each adds and taken over inverse squares, is 314 cm⁻¹. That leaves out those under 138 cm⁻¹, which together add only 0.07.", "Optical vibrations at Γ, without the longitudinal shift, run from 88 to 1433 cm⁻¹, and number 153. The lowest one's kinetic energy is 69% O and 29% B, and the highest one's 67% B and 32% O. With the field that a long polar wave brings, the polar vibrations reach 1415 cm⁻¹ at most, so the highest frequency is still the 1433 of one that isn't polar."]}, "run_times": {"this_calculation": ["Our DFT code, revPBE DFPT Γ-point phonons, permittivity and Born charges with their ground state (52 atoms, 16 k-points): 10 min on 16 vCPUs (Intel Xeon)."]}}